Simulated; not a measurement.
{"formula": "CsIn2MoF8", "space_group": "P-1", "property": "band gap", "method": {"name": "HSE06, without phonons or spin–orbit coupling", "program": "dft", "known_error": "In our one test on a magnet of a 4d or 5d metal HSE06's gap was about 2 eV wider than the measured one, and in 44 magnetic insulators of 3d metals it missed by 0.7 eV on average."}, "notes": ["Whether the gap is direct is judged in the zone of the magnetic cell, which is twice as large as the crystal's primitive cell and folds its bands.", "Excitations within a partly filled d shell can absorb light far below this gap.", "HSE06 with spin–orbit coupling isn't set up here for magnets.", "Spin–orbit coupling, which is left out, may change this gap.", "An atomic sphere holds only a third to three quarters of a 4d or 5d ion's spin.", "The remaining notes are on the crystal's structure and ground state.", "The gap in r²SCAN+U may be too narrow, but a U on Mo or W can also open a gap in a crystal that is really a metal.", "r²SCAN+U can choose the wrong magnetic order, or give one to a crystal that really has none."], "caution": "The crystal's structure or ground state is in some doubt; see the notes after the results.", "values": {"band_gap_eV": 3.57, "gap_type": "direct", "least_direct_gap_eV": 3.57, "band_gap_with_spin_orbit_eV": null, "sizes_of_the_largest_moments_within_atomic_spheres_μB": {"Mo": 1.75}}, "structure": {"cell": {"a": 5.104, "b": 5.831, "c": 8.388, "alpha": 80.48, "beta": 86.92, "gamma": 77.93}, "sites": [["Cs", "1a", 0, 0, 0], ["In", "2i", 0.4145, 0.3998, 0.6448], ["Mo", "1b", 0, 0, 0.5], ["F", "2i", 0.0662, 0.2546, 0.6324], ["F", "2i", 0.1358, 0.7305, 0.688], ["F", "2i", 0.3574, 0.9648, 0.3712], ["F", "2i", 0.4424, 0.2984, 0.8813]], "relaxed_in": "r²SCAN+U (U = 2.7 eV on Mo)", "starting_structure": "a calculated one from the Alexandria database"}, "ground_state": {"method": "r²SCAN+U", "program": "dft", "energy_above_hull_meV_per_atom": 64, "band_gap_eV": 3.51, "magnetic_order": "antiferromagnetic"}, "notes_on_the_results": {"notes": ["The remaining notes are on the crystal's structure and ground state.", "The lowest calculated mixture of competing phases rests on the fitted energy of Mo, with which that metal's compounds are usually off by 0.1 eV for each of its atoms, and seldom by over 0.3. Alloys and other metal-rich compounds of Mo are left out in r²SCAN+U, and one of them might lower the mixture."]}, "run_times": {"this_property": ["HSE06 single point with band energies (24 atoms, 12 k-points, bands at 4 k-points, spin-polarised): 49 s on 16 vCPUs (Intel Xeon).", "PBEsol+U single point (24 atoms, 8 k-points, spin-polarised): 27 s on 4 vCPUs (Intel Xeon).", "HSE06 single point (24 atoms, 12 k-points, spin-polarised): 21 s on 16 vCPUs (AMD EPYC).", "Together these used 20 vCPU-minutes."]}}